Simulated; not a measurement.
{"subject": "A step of wet etching: the Si–N bond of Si(NHSiH₃)₂(OH)–NHSiH₃, attacked in water by HF with H₃O⁺, with 3 further water molecules", "context": "The cluster is a free molecule that stands for one site of silicon nitride, with no lattice to hold it. The etchant is met in acidified HF. Clusters and etchants are crossed systematically, so this needn't be a workable etch, and one step's rate isn't a film's etch rate.", "cluster_smiles": "O[Si:1](N[SiH3])(N[SiH3])[NH:2][SiH3]", "etchant_smiles": "[FH:3].[OH3+]", "numbered_atoms": "1 is the centre, 2 leaves it, and 3 or an atom like it attacks. Protons on N, O, S and halogens are free to move, so the names are of the starting forms.", "total_charge": 1, "method": {"search": "A learned potential (OrbMol-v2), with a correction for the solvent that we fitted to DFT, searched at random for the complexes, intermediates and saddles, with protons passing directly or by way of the other molecules. It kept only paths on which the named etchant breaks the named bond, though a water may bind the centre too, and which leave the cluster's other bonds whole. So an attack by another of the molecules, on another bond or on a capping group may be faster. Most of that search ran on a quicker network that we taught to copy the potential, which then refined the lowest. All structures are closed shells, so no path by way of radicals, or of the solid's own electrons and holes, was searched.", "structures_and_vibrations": "B3LYP-D4 in PySCF, in a C-PCM continuum of water with SMD's radii (but at least 2 Å for metals), then converged the lowest candidates, followed each saddle downhill to both its ends by relaxations in short steps, and gave the vibrations, by differences of its forces. Its basis is def2-SVP on H to F, and def2-TZVP on heavier atoms without the main groups' f functions, with diffuse functions on N, chalcogens and halogens. Every structure, vibration and energy here is from DFT or beyond. ", "energies": "Final energies are single points by PySCF, in the def2-TZVPD basis with density fitting, in SMD's continuum of water at 25 °C, with SMD18's radii for Br and I and at least 2 Å for each metal. Elements past Kr have def2's scalar-relativistic core potentials, and there is no other relativity, no spin–orbit coupling and no counterpoise correction. The second continuum is C-PCM, with 1.2 times the van der Waals radii (1.32 Å for H, and at least 2.4 Å for metals) and no surface tensions. The values in a vacuum are on the same structures. There most ions with two or more negative charges don't bind their last electrons, which only the basis holds in. CCSD(T) is a composite estimate of its basis limit in a vacuum, with ωB97M-V's solvation energy added: Hartree–Fock in quadruple zeta, MP2's correlation extrapolated from triple and quadruple zeta (both by PySCF), and Psi4's DLPNO-CCSD(T) less its local MP2 in triple zeta, with its normal cut-offs, but for a tight one on pairs and looser ones on triples. The bases are jun-cc-pV(n+d)Z for H, B to F and Al to Cl, cc-pwCVnZ for the d block, and aug-cc-pwCVnZ less its highest diffuse shell for the heavier p block, with core potentials from Cu on. The d block's outer cores and the heavier p block's d shells are correlated, and other cores are frozen. On 14 small reactions of ours, the local approximation was 0.014 eV (0.6% of their mean size) from canonical CCSD(T) on average, and at most 0.04 eV (3%), and bound every complex a little too weakly.", "charges_and_bond_orders": "Charges, Wiberg's bond orders (both in intrinsic atomic orbitals) and frontier levels are ωB97M-V's in SMD. Atoms are numbered by their lines in that point's own structure, and angles are in degrees.", "free_energies": "A free energy adds to each method's energy the zero-point and thermal terms of a rigid rotor and harmonic oscillator, with Grimme's free-rotor entropy for soft modes, at 1 mol/L. Each state is the lowest arrangement that was found for it, with no symmetry number or entropy of conformers, so values are for one bond. Changes of conformer and of hydrogen bonds, the moves of protons away from an intermediate's centre or within the reactants' and products' complexes, and a metal's uptake of water are all taken to be fast.", "barriers_and_rates": "The barrier is the largest rise in free energy along the path, from the separate reactants, their complex, or any intermediate that is reached before that rise's top. B3LYP-D4, with estimated thermal terms, judges which minima off the path are so reached. But where such a minimum seemed deep enough to raise the barrier, and its way in lay within about 30 kJ/mol of that top, ωB97M-V at 25 °C settles it for all methods. Every method's barrier is along the path that is lowest by ωB97M-V, which needn't be its own lowest. Rates are Eyring's, with no tunnelling or recrossing. The continuum is that of pure water at 25 °C at every temperature, which is a rough stand-in for a hot or concentrated bath, and its own entropy is counted in the energy. Bringing molecules together costs a gas's entropy here, so a barrier from the separate reactants probably grows too fast with temperature, by roughly 15 kJ/mol in 100 K, and these rates give no reliable activation energy."}, "known_errors": "These calculations missed their check against measurements, in every method. On 31 measured rates of molecules in water, ωB97M-V's barriers are 13 kJ/mol (17%) off on average, which is over a hundredfold in rate. It orders 49 of 53 clearly different pairs of molecules' rates rightly, but its differences are about as far off as the measured ones are large. Against 19 etch rates of Si, Ge and their compounds, each taken as one site's barrier, it's 27 kJ/mol (30%) off, and orders only 16 of 21 clear pairs rightly, so it doesn't predict selectivities. Its 22 activation energies are 30 kJ/mol (51%) too low on average. No molecule tested an oxidation, fluoride's attack on Si, or any bond of Si or Ge but Si–O, and nothing tested HfO₂, ZrO₂, a low-k film or any III–V compound but AlN. For Si–N bonds, ωB97M-V's barriers are 38 kJ/mol (40%) too low on average against six etch rates of silicon nitride, and they wrongly make it faster than silica in dilute HF. In our own tests, three new searches in place of the one, with an earlier and less thorough way of following them up, moved 102 barriers by 4 kJ/mol (6%) on average, 13 of them by over 10, and by at most 26. Converging and vibrating the structures again in a triple-zeta basis on every atom moved 21 smaller cases' barriers by 1.2 kJ/mol (1.4%) on average, and by at most 4. The forces leave out the grid's response. Adding it, on a finer grid, moved 34 structures' free energies by 0.3 kJ/mol on average (0.4% of a typical barrier), and by at most 3.", "separate_reactants": {"about": "The zero of every level is the cluster alone at 1 mol/L, and the etchant together with its waters at 1 mol/L, each in the continuum. That leaves out the coming together of HF and H₃O⁺ from a dilute bath, whose free energy is +21 kJ/mol by ωB97M-V at 1 mol/L, from three waters round each.", "cluster": {"centre": "Si2", "centre's_charge": 1.81, "centre's_neighbours": [{"atoms": "Si2–N7", "group": "NH(Si), which leaves", "length_ang": 1.717, "bond_order": 0.75, "charge": -1.2, "hydrogen_bonds_accepted": 0}, {"atoms": "Si2–O1", "group": "OH", "length_ang": 1.654, "bond_order": 0.74, "charge": -0.91, "hydrogen_bonds_accepted": 0, "angle_from_the_leaving_atom": 113}, {"atoms": "Si2–N3", "group": "NH(Si)", "length_ang": 1.715, "bond_order": 0.76, "charge": -1.2, "hydrogen_bonds_accepted": 0, "angle_from_the_leaving_atom": 108}, {"atoms": "Si2–N5", "group": "NH(Si)", "length_ang": 1.712, "bond_order": 0.77, "charge": -1.2, "hydrogen_bonds_accepted": 0, "angle_from_the_leaving_atom": 109}], "highest_filled_eV": -9.811, "lowest_empty_eV": 0.802}, "etchant_with_its_waters": {"molecules": "HF + H₃O⁺ + 3 H₂O", "highest_filled_eV": -12.274, "imaginary_modes_counted_as_real_per_cm": ["30i"]}}, "mechanism": "associative: the centre takes a new group, and the bond breaks afterwards", "lowest_path_found": [{"point": "the reactants' complex", "molecules": "Si₄H₁₄N₃O⁺ + HF + 4 H₂O", "free_energy_at_25_C_kJ_per_mol": {"ωB97M-V": 8.6, "PBE0-D3(BJ)": 5.7, "r²SCAN-D4": 10.3, "LC-ωPBE-D3(BJ)": 8.7, "ωB97M-V in C-PCM": 1.5}, "energy_without_thermal_terms_by_ωB97M-V_kJ_per_mol": -58.3, "centre": "Si2", "centre's_charge": 1.81, "centre's_neighbours": [{"atoms": "Si2–N7", "group": "NH₂(Si), which leaves", "length_ang": 1.834, "bond_order": 0.55, "charge": -0.97, "hydrogen_bonds_accepted": 0}, {"atoms": "Si2–O1", "group": "OH", "length_ang": 1.629, "bond_order": 0.79, "charge": -0.89, "hydrogen_bonds_accepted": 1, "angle_from_the_leaving_atom": 105}, {"atoms": "Si2–N3", "group": "NH(Si)", "length_ang": 1.69, "bond_order": 0.84, "charge": -1.19, "hydrogen_bonds_accepted": 0, "angle_from_the_leaving_atom": 110}, {"atoms": "Si2–N5", "group": "NH(Si)", "length_ang": 1.694, "bond_order": 0.82, "charge": -1.19, "hydrogen_bonds_accepted": 0, "angle_from_the_leaving_atom": 104}]}, {"point": "saddle 1", "what": "Between the two ends of its descents, Si2–F9 forms, H35 moves from O13 to O11 and H36 moves from F9 to O13.", "unstable_mode_per_cm": "159i", "that_mode_mostly_changes": ["Si2–F9", "F9–H36", "O13–H36"], "free_energy_at_25_C_kJ_per_mol": {"ωB97M-V": 28.3, "PBE0-D3(BJ)": 35.9, "r²SCAN-D4": 30.6, "LC-ωPBE-D3(BJ)": 32.8, "ωB97M-V in C-PCM": 26.5}, "energy_without_thermal_terms_by_ωB97M-V_kJ_per_mol": -44.4, "centre": "Si2", "centre's_charge": 1.79, "centre's_neighbours": [{"atoms": "Si2–N7", "group": "NH₂(Si), which leaves", "length_ang": 1.86, "bond_order": 0.55, "charge": -0.95, "hydrogen_bonds_accepted": 0}, {"atoms": "Si2–O1", "group": "OH", "length_ang": 1.655, "bond_order": 0.72, "charge": -0.86, "hydrogen_bonds_accepted": 1, "angle_from_the_leaving_atom": 94}, {"atoms": "Si2–N3", "group": "NH(Si)", "length_ang": 1.699, "bond_order": 0.82, "charge": -1.18, "hydrogen_bonds_accepted": 0, "angle_from_the_leaving_atom": 101}, {"atoms": "Si2–N5", "group": "NH(Si)", "length_ang": 1.697, "bond_order": 0.83, "charge": -1.18, "hydrogen_bonds_accepted": 0, "angle_from_the_leaving_atom": 102}, {"atoms": "Si2–F9", "group": "F", "length_ang": 2.429, "bond_order": 0.12, "charge": -0.57, "hydrogen_bonds_accepted": 1, "angle_from_the_leaving_atom": 173}], "other_changing_bonds": [{"atoms": "F9–H36", "length_ang": 1.15, "bond_order": 0.4}, {"atoms": "O13–H36", "length_ang": 1.196, "bond_order": 0.43}]}, {"point": "intermediate 1", "what": "an adduct", "molecules": "Si₄H₁₄N₃OF + H₃O⁺ + 3 H₂O", "free_energy_at_25_C_kJ_per_mol": {"ωB97M-V": -18.5, "PBE0-D3(BJ)": -9.6, "r²SCAN-D4": -16.2, "LC-ωPBE-D3(BJ)": -12.5, "ωB97M-V in C-PCM": -14.2}, "energy_without_thermal_terms_by_ωB97M-V_kJ_per_mol": -102.2, "note": "It's the same molecule as intermediate 3, but for its conformer and any protons away from the centre, with a like group named as the one that leaves. So no saddle need be crossed between them.", "centre": "Si2", "centre's_charge": 1.78, "centre's_neighbours": [{"atoms": "Si2–N7", "group": "NH₂(Si), which leaves", "length_ang": 1.997, "bond_order": 0.43, "charge": -0.94, "hydrogen_bonds_accepted": 0}, {"atoms": "Si2–O1", "group": "OH", "length_ang": 1.706, "bond_order": 0.63, "charge": -0.84, "hydrogen_bonds_accepted": 1, "angle_from_the_leaving_atom": 85}, {"atoms": "Si2–N3", "group": "NH(Si)", "length_ang": 1.726, "bond_order": 0.78, "charge": -1.18, "hydrogen_bonds_accepted": 0, "angle_from_the_leaving_atom": 91}, {"atoms": "Si2–N5", "group": "NH(Si)", "length_ang": 1.725, "bond_order": 0.78, "charge": -1.18, "hydrogen_bonds_accepted": 0, "angle_from_the_leaving_atom": 92}, {"atoms": "Si2–F9", "group": "F", "length_ang": 1.747, "bond_order": 0.45, "charge": -0.59, "hydrogen_bonds_accepted": 1, "angle_from_the_leaving_atom": 175}]}, {"point": "saddle 2", "what": "Between the two ends of its descents, H33 moves from O12 to N3.", "unstable_mode_per_cm": "898i", "that_mode_mostly_changes": ["N3–H33", "O12–H33"], "free_energy_at_25_C_kJ_per_mol": {"ωB97M-V": -17.0, "PBE0-D3(BJ)": -12.4, "r²SCAN-D4": -19.0, "LC-ωPBE-D3(BJ)": -14.5, "ωB97M-V in C-PCM": -19.0}, "energy_without_thermal_terms_by_ωB97M-V_kJ_per_mol": -93.1, "centre": "Si2", "centre's_charge": 1.8, "centre's_neighbours": [{"atoms": "Si2–N7", "group": "NH₂(Si), which leaves", "length_ang": 1.978, "bond_order": 0.44, "charge": -0.94, "hydrogen_bonds_accepted": 0}, {"atoms": "Si2–O1", "group": "OH", "length_ang": 1.666, "bond_order": 0.73, "charge": -0.89, "hydrogen_bonds_accepted": 0, "angle_from_the_leaving_atom": 85}, {"atoms": "Si2–N3", "group": "NH(Si)", "length_ang": 1.802, "bond_order": 0.62, "charge": -1.07, "hydrogen_bonds_accepted": 1, "angle_from_the_leaving_atom": 90}, {"atoms": "Si2–N5", "group": "NH(Si)", "length_ang": 1.716, "bond_order": 0.8, "charge": -1.17, "hydrogen_bonds_accepted": 0, "angle_from_the_leaving_atom": 92}, {"atoms": "Si2–F9", "group": "F", "length_ang": 1.741, "bond_order": 0.45, "charge": -0.59, "hydrogen_bonds_accepted": 1, "angle_from_the_leaving_atom": 176}], "other_changing_bonds": [{"atoms": "N3–H33", "length_ang": 1.327, "bond_order": 0.39}, {"atoms": "O12–H33", "length_ang": 1.196, "bond_order": 0.44}]}, {"point": "intermediate 2", "what": "an adduct", "molecules": "Si₄H₁₅N₃OF⁺ + 4 H₂O", "free_energy_at_25_C_kJ_per_mol": {"ωB97M-V": -35.6, "PBE0-D3(BJ)": -24.9, "r²SCAN-D4": -26.6, "LC-ωPBE-D3(BJ)": -30.5, "ωB97M-V in C-PCM": -42.5}, "energy_without_thermal_terms_by_ωB97M-V_kJ_per_mol": -114.9, "centre": "Si2", "centre's_charge": 1.81, "centre's_neighbours": [{"atoms": "Si2–N7", "group": "NH₂(Si), which leaves", "length_ang": 1.958, "bond_order": 0.47, "charge": -0.95, "hydrogen_bonds_accepted": 0}, {"atoms": "Si2–O1", "group": "OH", "length_ang": 1.67, "bond_order": 0.71, "charge": -0.86, "hydrogen_bonds_accepted": 1, "angle_from_the_leaving_atom": 87}, {"atoms": "Si2–N3", "group": "NH(Si)", "length_ang": 1.71, "bond_order": 0.83, "charge": -1.17, "hydrogen_bonds_accepted": 0, "angle_from_the_leaving_atom": 92}, {"atoms": "Si2–N5", "group": "NH₂(Si)", "length_ang": 1.856, "bond_order": 0.54, "charge": -0.96, "hydrogen_bonds_accepted": 0, "angle_from_the_leaving_atom": 89}, {"atoms": "Si2–F9", "group": "F", "length_ang": 1.715, "bond_order": 0.48, "charge": -0.61, "hydrogen_bonds_accepted": 0, "angle_from_the_leaving_atom": 177}]}, {"point": "saddle 3", "what": "Between the two ends of its descents, Si2–N7 breaks.", "unstable_mode_per_cm": "88i", "that_mode_mostly_changes": ["Si2–N7"], "free_energy_at_25_C_kJ_per_mol": {"ωB97M-V": -13.2, "PBE0-D3(BJ)": -2.4, "r²SCAN-D4": -6.0, "LC-ωPBE-D3(BJ)": -3.0, "ωB97M-V in C-PCM": -19.5}, "energy_without_thermal_terms_by_ωB97M-V_kJ_per_mol": -90.4, "centre": "Si2", "centre's_charge": 1.88, "centre's_neighbours": [{"atoms": "Si2–N7", "group": "NH₂(Si), which leaves", "length_ang": 2.648, "bond_order": 0.14, "charge": -1.0, "hydrogen_bonds_accepted": 0}, {"atoms": "Si2–O1", "group": "OH", "length_ang": 1.609, "bond_order": 0.83, "charge": -0.9, "hydrogen_bonds_accepted": 0, "angle_from_the_leaving_atom": 79}, {"atoms": "Si2–N3", "group": "NH₂(Si)", "length_ang": 1.82, "bond_order": 0.57, "charge": -0.97, "hydrogen_bonds_accepted": 0, "angle_from_the_leaving_atom": 80}, {"atoms": "Si2–N5", "group": "NH(Si)", "length_ang": 1.691, "bond_order": 0.84, "charge": -1.18, "hydrogen_bonds_accepted": 0, "angle_from_the_leaving_atom": 81}, {"atoms": "Si2–F9", "group": "F", "length_ang": 1.641, "bond_order": 0.58, "charge": -0.59, "hydrogen_bonds_accepted": 0, "angle_from_the_leaving_atom": 175}]}, {"point": "the products' complex", "molecules": "Si₃H₉N₂OF + SiH₆N⁺ + 4 H₂O", "free_energy_at_25_C_kJ_per_mol": {"ωB97M-V": -60.7, "PBE0-D3(BJ)": -56.4, "r²SCAN-D4": -57.7, "LC-ωPBE-D3(BJ)": -51.9, "ωB97M-V in C-PCM": -68.9}, "energy_without_thermal_terms_by_ωB97M-V_kJ_per_mol": -137.1, "centre": "Si2", "centre's_charge": 1.9, "centre's_neighbours": [{"atoms": "Si2–N7", "group": "NH₃(Si), which leaves", "length_ang": 4.911, "bond_order": 0, "charge": -0.79, "hydrogen_bonds_accepted": 0}, {"atoms": "Si2–O1", "group": "OH", "length_ang": 1.625, "bond_order": 0.78, "charge": -0.9, "hydrogen_bonds_accepted": 1}, {"atoms": "Si2–N3", "group": "NH(Si)", "length_ang": 1.723, "bond_order": 0.76, "charge": -1.19, "hydrogen_bonds_accepted": 1}, {"atoms": "Si2–N5", "group": "NH(Si)", "length_ang": 1.697, "bond_order": 0.81, "charge": -1.2, "hydrogen_bonds_accepted": 0}, {"atoms": "Si2–F9", "group": "F", "length_ang": 1.625, "bond_order": 0.61, "charge": -0.59, "hydrogen_bonds_accepted": 0}]}], "barrier": {"at_25_C_kJ_per_mol": {"ωB97M-V": 28.3, "PBE0-D3(BJ)": 35.9, "r²SCAN-D4": 30.6, "LC-ωPBE-D3(BJ)": 32.8, "ωB97M-V in C-PCM": 26.5}, "range_over_the_methods_kJ_per_mol": 9.4, "that_range_as_percent_of_ωB97M-V's_barrier": 33, "by_ωB97M-V_it_runs": "from the separate reactants to saddle 1", "its_parts_by_ωB97M-V_kJ_per_mol": {"energy_in_a_vacuum": -111.7, "the_continuum": 67.3, "zero_point_energy": 14.8, "thermal_enthalpy": -0.6, "minus_T_times_entropy": 58.5}, "the_same_rise_by_the_structures'_B3LYP-D4_kJ_per_mol": 36.9}, "rates": [{"celsius": 25, "barrier_by_ωB97M-V_kJ_per_mol": 28.3, "log10_of_the_rate_per_second_with_1_mol_per_L_of_etchant_with_its_parts_together": {"ωB97M-V": 7.8, "PBE0-D3(BJ)": 6.5, "r²SCAN-D4": 7.4, "LC-ωPBE-D3(BJ)": 7.1, "ωB97M-V in C-PCM": 8.2}}, {"celsius": 80, "barrier_by_ωB97M-V_kJ_per_mol": 39.3, "log10_of_the_rate_per_second_with_1_mol_per_L_of_etchant_with_its_parts_together": {"ωB97M-V": 7.1, "PBE0-D3(BJ)": 5.9, "r²SCAN-D4": 6.7, "LC-ωPBE-D3(BJ)": 6.4, "ωB97M-V in C-PCM": 7.3}}], "another_path": {"mechanism": "associative: the centre takes a new group, and the bond breaks afterwards", "points": ["the reactants' complex", {"point": "saddle 4", "what": "Between the two ends of its descents, Si2–F9 forms and H34 moves from F9 to O12.", "unstable_mode_per_cm": "94i", "that_mode_mostly_changes": ["Si2–F9", "O12–H34"], "free_energy_at_25_C_kJ_per_mol": {"ωB97M-V": 31.1, "PBE0-D3(BJ)": 40.3, "r²SCAN-D4": 35.1, "LC-ωPBE-D3(BJ)": 38.4, "ωB97M-V in C-PCM": 25.0}, "energy_without_thermal_terms_by_ωB97M-V_kJ_per_mol": -40.4, "centre": "Si2", "centre's_charge": 1.8, "centre's_neighbours": [{"atoms": "Si2–N7", "group": "NH(Si), which leaves", "length_ang": 1.698, "bond_order": 0.83, "charge": -1.18, "hydrogen_bonds_accepted": 0}, {"atoms": "Si2–O1", "group": "OH", "length_ang": 1.634, "bond_order": 0.75, "charge": -0.88, "hydrogen_bonds_accepted": 1, "angle_from_the_leaving_atom": 116}, {"atoms": "Si2–N3", "group": "NH(Si)", "length_ang": 1.693, "bond_order": 0.84, "charge": -1.18, "hydrogen_bonds_accepted": 0, "angle_from_the_leaving_atom": 121}, {"atoms": "Si2–N5", "group": "NH₂(Si)", "length_ang": 1.881, "bond_order": 0.53, "charge": -0.94, "hydrogen_bonds_accepted": 0, "angle_from_the_leaving_atom": 101}, {"atoms": "Si2–F9", "group": "FH", "length_ang": 2.598, "bond_order": 0.08, "charge": -0.56, "hydrogen_bonds_accepted": 0, "angle_from_the_leaving_atom": 79}], "other_changing_bonds": [{"atoms": "F9–H34", "length_ang": 1.1, "bond_order": 0.45}, {"atoms": "O12–H34", "length_ang": 1.255, "bond_order": 0.38}]}, {"point": "intermediate 3", "what": "an adduct", "molecules": "Si₄H₁₄N₃OF + H₃O⁺ + 3 H₂O", "free_energy_at_25_C_kJ_per_mol": {"ωB97M-V": -18.2, "PBE0-D3(BJ)": -8.5, "r²SCAN-D4": -15.6, "LC-ωPBE-D3(BJ)": -10.7, "ωB97M-V in C-PCM": -13.6}, "energy_without_thermal_terms_by_ωB97M-V_kJ_per_mol": -101.3, "note": "It's the same molecule as intermediate 1, but for its conformer and any protons away from the centre, with a like group named as the one that leaves. So no saddle need be crossed between them.", "centre": "Si2", "centre's_charge": 1.79, "centre's_neighbours": [{"atoms": "Si2–N7", "group": "NH(Si), which leaves", "length_ang": 1.728, "bond_order": 0.77, "charge": -1.18, "hydrogen_bonds_accepted": 0}, {"atoms": "Si2–O1", "group": "OH", "length_ang": 1.699, "bond_order": 0.64, "charge": -0.85, "hydrogen_bonds_accepted": 1, "angle_from_the_leaving_atom": 119}, {"atoms": "Si2–N3", "group": "NH(Si)", "length_ang": 1.73, "bond_order": 0.76, "charge": -1.18, "hydrogen_bonds_accepted": 0, "angle_from_the_leaving_atom": 123}, {"atoms": "Si2–N5", "group": "NH₂(Si)", "length_ang": 2.023, "bond_order": 0.41, "charge": -0.94, "hydrogen_bonds_accepted": 0, "angle_from_the_leaving_atom": 91}, {"atoms": "Si2–F9", "group": "F", "length_ang": 1.721, "bond_order": 0.47, "charge": -0.62, "hydrogen_bonds_accepted": 0, "angle_from_the_leaving_atom": 91}]}, "intermediate 1", "saddle 2", "intermediate 2", "saddle 3", "the products' complex"], "barrier_at_25_C_kJ_per_mol": {"ωB97M-V": 31.1, "PBE0-D3(BJ)": 40.3, "r²SCAN-D4": 35.1, "LC-ωPBE-D3(BJ)": 38.4, "ωB97M-V in C-PCM": 25.0}}, "net_reaction": {"about": "That bond's reaction with the neutral reagent, between separate molecules in the continuum with no explicit water, each at 1 mol/L but for water, which is pure. Against eight measured equilibria, ωB97M-V's net reactions are 28 kJ/mol (109%) too favourable for the four in which HF replaces a borate's OH, and 6 (47%) off on average for the rest. Against the NBS tables (Wagman et al., J. Phys. Chem. Ref. Data 11, Suppl. 2, 1982), ωB97M-V in SMD hydrates a lone HF 14 kJ/mol (43%) too weakly, and a water 4 kJ/mol (16%) too strongly, which by itself makes the side with HF too high.", "smiles": "F + O[Si](N[SiH3])(N[SiH3])N[SiH3] >> N[SiH3] + O[Si](F)(N[SiH3])N[SiH3]", "free_energy_at_25_C_kJ_per_mol": {"ωB97M-V": -74.9, "PBE0-D3(BJ)": -68.6, "r²SCAN-D4": -79.8, "LC-ωPBE-D3(BJ)": -66.6, "CCSD(T)": -74.7, "ωB97M-V in C-PCM": -76.6}, "energy_without_thermal_terms_by_ωB97M-V_kJ_per_mol": -65.8}, "other_saddles_or_held_points": {"about": "These are the structures' own B3LYP-D4 energies, with no thermal terms, above the reactants' complex. None is on the paths above.", "list": [{"between": ["the products' complex", "an adduct"], "is_a_saddle": true, "energy_kJ_per_mol": -12.5, "changing_bonds_ang": ["Si–N 3.09"]}, {"between": ["intermediate 2", "an adduct"], "is_a_saddle": true, "energy_kJ_per_mol": 2.0, "changing_bonds_ang": ["Si–O 2.93"]}, {"between": ["intermediate 1", "an adduct"], "is_a_saddle": true, "energy_kJ_per_mol": 5.4, "changing_bonds_ang": ["O–H 1.14", "O–H 1.28"]}, {"between": ["an adduct", "an adduct"], "is_a_saddle": true, "energy_kJ_per_mol": 6.5, "changing_bonds_ang": ["N–H 1.63", "O–H 1.19", "O–H 1.04", "O–H 1.54", "O–H 1.23", "O–H 1.03"]}, {"between": ["an adduct", "an adduct"], "is_a_saddle": true, "energy_kJ_per_mol": 8.0, "changing_bonds_ang": ["O–H 1.28", "O–H 1.15"]}, {"between": ["the products' complex", "intermediate 1"], "is_a_saddle": true, "energy_kJ_per_mol": 8.5, "changing_bonds_ang": ["Si–N 2.61"]}, {"between": ["an adduct", "an adduct"], "is_a_saddle": true, "energy_kJ_per_mol": 9.5, "changing_bonds_ang": ["N–H 1.64", "O–H 1.04", "O–H 1.18", "O–H 1.24", "O–H 1.03", "O–H 1.55"]}, {"between": ["the products' complex", "an adduct"], "is_a_saddle": true, "energy_kJ_per_mol": 10.9, "changing_bonds_ang": ["Si–N 2.72"]}, {"between": ["the reactants' complex", "intermediate 2"], "is_a_saddle": true, "energy_kJ_per_mol": 51.6, "changing_bonds_ang": ["Si–F 2.43", "F–H 1.14", "O–H 1.21"]}, {"between": ["the reactants' complex", "an adduct"], "is_a_saddle": true, "energy_kJ_per_mol": 51.9, "changing_bonds_ang": ["Si–F 2.24", "F–H 1.17", "O–H 1.18"]}]}, "starts_in_the_search": 8749, "series": ["Si(OH)–NHSiH₃, with NHSiH₃ or OSiH₃ on the centre, in which what changes is the number of OSiH₃ groups on the centre", "Si(OH)–NHSiH₃, with OH or NHSiH₃ on the centre, in which what changes is the number of NHSiH₃ groups on the centre", "Si(NHSiH₃)₂(OH)–NHSiH₃ with each etchant"], "structures_ang": {"the separate cluster": ["O -1.642 1.956 1.097", "Si -0.668 0.777 0.466", "N 0.678 0.468 1.483", "Si 1.317 -1.089 1.892", "N -0.124 1.355 -1.051", "Si 1.510 1.366 -1.620", "N -1.495 -0.709 0.227", "Si -1.572 -1.609 -1.249", "H -2.091 1.777 1.937", "H 1.152 1.270 1.901", "H 2.598 -0.873 2.610", "H 1.571 -1.911 0.683", "H 0.411 -1.870 2.775", "H -0.816 1.770 -1.677", "H 2.138 0.027 -1.495", "H 1.485 1.760 -3.050", "H 2.373 2.328 -0.883", "H -2.014 -1.101 1.014", "H -2.256 -2.893 -0.956", "H -2.333 -0.905 -2.315", "H -0.219 -1.894 -1.790"], "the reactants' complex": ["O -0.123 0.052 1.580", "Si 0.643 0.592 0.247", "N 0.181 2.202 0.025", "Si -0.920 3.159 0.979", "N 2.322 0.386 0.158", "Si 3.555 1.607 0.335", "N -0.016 -0.431 -1.126", "Si 0.860 -0.337 -2.722", "F -2.693 -3.050 0.759", "O -2.762 0.383 -1.368", "O -2.794 -0.689 1.150", "O -0.114 -3.061 -0.076", "O 0.715 -2.284 2.428", "H 0.217 -0.800 1.997", "H 0.543 2.674 -0.806", "H -0.896 4.530 0.419", "H -2.305 2.629 0.921", "H -0.499 3.188 2.400", "H 2.675 -0.572 0.096", "H 3.469 2.289 1.651", "H 4.862 0.923 0.214", "H 3.426 2.639 -0.723", "H -1.019 -0.168 -1.268", "H 1.208 1.082 -2.929", "H -0.086 -0.829 -3.742", "H 2.048 -1.200 -2.603", "H -1.062 -3.206 0.144", "H -2.910 1.339 -1.449", "H -3.320 -0.024 -2.050", "H -2.910 -0.268 0.262", "H -2.747 -2.023 0.937", "H -1.893 -0.405 1.430", "H 0.161 -3.825 -0.605", "H -0.049 -1.436 -0.811", "H 1.672 -2.331 2.581", "H 0.561 -2.735 1.565"], "saddle 1": ["O 1.239 -0.534 -0.332", "Si -0.081 0.372 -0.751", "N -1.305 0.581 0.407", "Si -2.954 0.043 0.382", "N -0.533 0.343 -2.387", "Si -0.845 -0.947 -3.507", "N 0.825 1.991 -0.615", "Si 2.494 2.095 -1.348", "F -0.981 -1.879 -0.900", "O 1.858 -0.234 2.368", "O -0.335 -1.697 3.104", "O 1.121 2.413 2.144", "O -0.782 -3.195 1.033", "H 1.152 -1.493 -0.449", "H -1.023 1.060 1.265", "H -3.421 -0.066 -1.018", "H -3.771 1.056 1.099", "H -3.168 -1.259 1.062", "H -0.647 1.270 -2.803", "H -0.769 -0.324 -4.854", "H -2.190 -1.557 -3.380", "H 0.184 -2.009 -3.426", "H 0.915 2.232 0.410", "H 2.748 3.531 -1.579", "H 2.480 1.335 -2.610", "H 3.420 1.531 -0.351", "H 0.225 2.737 -0.995", "H 2.735 -0.522 2.664", "H 1.827 -0.398 1.399", "H 1.473 1.518 2.366", "H -1.048 -1.056 3.251", "H 0.468 -1.154 2.906", "H -1.602 -3.692 1.190", "H 1.835 3.031 2.360", "H -0.638 -2.598 1.847", "H -0.906 -2.525 0.050"], "intermediate 1": ["O 1.219 -0.538 -0.308", "Si -0.219 0.170 -0.893", "N -1.447 0.586 0.246", "Si -2.927 -0.257 0.552", "N -0.342 0.484 -2.585", "Si -0.947 -0.590 -3.800", "N 0.720 1.903 -0.570", "Si 2.451 2.021 -1.078", "F -0.927 -1.410 -1.119", "O 1.624 -0.256 2.230", "O -0.050 -1.957 3.044", "O 0.785 2.204 2.419", "O -0.509 -3.399 0.791", "H 1.293 -1.492 -0.462", "H -1.389 1.492 0.705", "H -3.729 0.602 1.463", "H -2.733 -1.570 1.215", "H -3.723 -0.495 -0.680", "H -0.071 1.400 -2.936", "H -0.827 0.124 -5.098", "H -2.375 -0.955 -3.610", "H -0.170 -1.852 -3.895", "H 0.686 2.097 0.447", "H 2.732 3.454 -1.323", "H 2.645 1.246 -2.317", "H 3.274 1.519 0.036", "H 0.168 2.660 -0.993", "H 1.544 -0.375 1.222", "H 1.297 0.685 2.412", "H 1.397 2.835 2.831", "H 0.943 -0.938 2.635", "H 0.295 -2.552 3.729", "H -0.680 -2.754 0.075", "H -0.065 2.334 2.871", "H -0.215 -2.528 2.245", "H 0.271 -3.896 0.499"], "saddle 2": ["O -0.849 0.607 0.974", "Si -0.597 -0.006 -0.554", "N 1.064 -0.626 -0.882", "Si 2.070 0.129 -2.149", "N -1.798 -0.141 -1.773", "Si -2.264 1.066 -2.929", "N -1.100 -1.741 0.252", "Si -2.602 -1.749 1.268", "F -0.117 1.552 -1.165", "O 1.265 3.435 0.314", "O 0.811 -2.413 2.449", "O 2.344 -0.553 1.288", "O 2.169 1.841 2.332", "H -0.711 1.559 1.080", "H 1.066 -1.643 -1.020", "H 1.299 0.375 -3.384", "H 3.153 -0.844 -2.427", "H 2.651 1.379 -1.621", "H -2.337 -1.002 -1.837", "H -2.711 2.328 -2.286", "H -1.187 1.404 -3.892", "H -3.407 0.499 -3.690", "H -1.153 -2.470 -0.471", "H -2.215 -1.392 2.643", "H -3.140 -3.127 1.218", "H -3.571 -0.800 0.690", "H 0.761 2.841 -0.277", "H 0.632 4.117 0.585", "H -0.335 -2.044 0.882", "H 1.813 2.451 1.636", "H 1.213 -3.291 2.551", "H 0.407 -2.217 3.309", "H 1.742 -0.547 0.255", "H 1.853 -1.212 1.850", "H 1.526 1.878 3.057", "H 2.256 0.357 1.723"], "intermediate 2": ["O -1.064 -0.284 -1.951", "Si -0.902 -0.059 -0.303", "N -1.624 1.118 0.705", "Si -3.073 0.934 1.647", "N 0.290 -1.244 0.482", "Si -0.220 -2.974 0.718", "N 0.591 1.132 -0.730", "Si 0.299 2.382 -2.003", "F -2.174 -1.160 0.030", "O 2.528 -1.059 -1.256", "O 0.996 -1.444 -3.468", "O 1.349 2.285 1.788", "O 0.768 -0.126 3.063", "H -1.825 -0.824 -2.215", "H -1.148 2.006 0.851", "H -4.274 0.690 0.810", "H -2.972 -0.161 2.644", "H -3.261 2.214 2.375", "H 0.532 -0.853 1.425", "H -0.720 -3.483 -0.571", "H 1.021 -3.678 1.110", "H -1.212 -3.027 1.804", "H 1.405 0.570 -1.027", "H -1.106 2.822 -1.908", "H 0.608 1.778 -3.311", "H 1.215 3.508 -1.716", "H 0.916 1.590 0.151", "H 2.135 -1.301 -2.132", "H 3.350 -1.563 -1.166", "H 1.194 -1.246 -0.045", "H 1.229 -0.872 -4.215", "H 0.247 -0.990 -3.023", "H 2.291 2.491 1.877", "H 1.209 1.480 2.335", "H -0.041 -0.111 3.600", "H 1.440 -0.539 3.628"], "saddle 3": ["O 1.524 -0.766 -0.261", "Si 0.570 0.402 -0.818", "N -0.835 0.737 0.290", "Si -2.349 1.474 -0.416", "N 0.266 0.656 -2.463", "Si 0.800 1.995 -3.453", "N -0.933 -1.724 -1.301", "Si 0.108 -3.103 -1.632", "F 1.384 1.788 -0.488", "O -0.033 2.319 2.440", "O -1.200 -1.497 2.051", "O 0.632 -0.097 3.562", "O 2.840 -0.420 1.981", "H 2.067 -0.609 0.572", "H -1.071 -0.125 0.832", "H -1.930 2.743 -1.037", "H -2.902 0.520 -1.392", "H -3.254 1.685 0.730", "H -1.502 -1.880 -0.465", "H 2.280 2.093 -3.501", "H 0.267 3.285 -2.950", "H 0.278 1.738 -4.815", "H -1.593 -1.518 -2.056", "H 0.674 -3.578 -0.352", "H -0.651 -4.221 -2.256", "H 1.173 -2.694 -2.574", "H 0.629 -0.332 4.502", "H 0.771 2.832 2.265", "H -0.237 -0.063 -2.976", "H 0.264 1.545 2.975", "H -0.869 -2.369 1.781", "H -2.085 -1.663 2.414", "H -0.493 1.400 1.044", "H -0.053 -0.663 3.132", "H 3.355 0.401 2.002", "H 2.108 -0.287 2.634"], "the products' complex": ["O 1.366 0.539 -0.407", "Si 2.055 -0.253 0.833", "N 1.429 -1.824 1.163", "Si 0.388 -2.267 2.501", "N 1.941 0.772 2.180", "Si 1.420 2.428 2.322", "N -2.373 -0.576 -1.267", "Si -2.647 0.292 0.318", "F 3.600 -0.537 0.416", "O -0.309 -2.480 -1.123", "O -0.147 2.762 -1.154", "O 0.926 -0.586 -2.742", "O -1.180 1.192 -3.098", "H 0.480 -1.385 -2.389", "H 2.058 -2.581 0.877", "H 1.082 -2.202 3.813", "H -0.075 -3.655 2.269", "H -0.764 -1.340 2.527", "H 2.277 0.372 3.059", "H 2.031 3.266 1.262", "H -0.054 2.560 2.217", "H 1.853 2.908 3.655", "H -2.010 0.075 -2.010", "H -3.302 -0.686 1.205", "H -3.517 1.440 0.002", "H -1.315 0.692 0.791", "H 0.451 3.478 -1.415", "H 0.195 -0.008 -3.056", "H -0.453 -3.438 -1.143", "H 0.267 -2.305 -0.343", "H -3.233 -0.999 -1.639", "H -1.665 -1.348 -1.183", "H 0.439 2.056 -0.802", "H 1.252 0.102 -1.308", "H -0.842 1.901 -2.492", "H -1.624 1.637 -3.836"], "saddle 4": ["O -0.837 0.247 0.019", "Si 0.146 -0.321 1.194", "N 1.296 0.816 1.697", "Si 2.418 1.836 0.842", "N -1.066 -0.299 2.633", "Si -2.834 -0.585 2.210", "N 0.528 -1.973 1.123", "Si 1.908 -2.826 0.493", "F 1.846 -0.343 -0.770", "O 0.279 2.426 -3.167", "O -1.117 2.839 -0.858", "O 0.818 -0.154 -2.880", "O -1.536 -1.293 -2.073", "H -1.114 -0.345 -0.728", "H 1.387 0.894 2.712", "H 1.825 2.390 -0.392", "H 3.718 1.191 0.533", "H 2.707 2.962 1.770", "H -0.765 -0.972 3.354", "H -3.331 0.673 1.631", "H -3.499 -0.915 3.486", "H -2.849 -1.717 1.267", "H -0.180 -2.603 1.506", "H 1.850 -3.091 -0.965", "H 3.174 -2.139 0.829", "H 1.894 -4.148 1.176", "H -0.054 -0.600 -2.760", "H -0.275 2.630 -3.935", "H -0.996 0.617 3.102", "H 0.607 0.817 -3.034", "H -1.060 1.929 -0.484", "H -2.065 3.006 -0.972", "H -0.276 2.643 -2.374", "H 1.375 -0.246 -1.759", "H -2.386 -1.095 -2.499", "H -1.538 -2.253 -1.924"], "intermediate 3": ["O -0.729 -0.404 -0.874", "Si 0.279 -0.816 0.431", "N 1.168 0.463 1.183", "Si 2.754 0.999 0.758", "N -1.331 -0.383 1.577", "Si -2.936 -1.015 1.047", "N 0.275 -2.444 1.012", "Si 1.352 -3.703 0.518", "F 1.593 -1.163 -0.625", "O -1.422 2.671 1.473", "O -1.442 2.042 -1.045", "O 0.458 -0.076 -3.348", "O 0.571 2.573 -2.520", "H -0.295 -0.460 -1.757", "H 0.738 0.983 1.944", "H 2.847 1.507 -0.637", "H 3.799 -0.045 0.919", "H 3.087 2.124 1.671", "H -1.126 -0.679 2.539", "H -3.500 -0.044 0.092", "H -3.794 -1.112 2.250", "H -2.753 -2.348 0.445", "H -0.368 -2.713 1.753", "H 1.240 -4.035 -0.926", "H 2.782 -3.410 0.800", "H 0.977 -4.915 1.295", "H -0.081 -0.215 -4.143", "H -2.158 3.219 1.788", "H -1.399 0.648 1.636", "H -0.617 3.102 1.803", "H -1.250 1.034 -0.960", "H -0.632 2.389 -1.580", "H -1.414 2.402 -0.098", "H 1.288 -0.550 -3.520", "H 1.389 2.710 -2.015", "H 0.648 1.660 -2.889"]}, "run_times": ["search by a learned potential (OrbMol-v2) plus a model of solvation (36 atoms): 2,297 s on 32 vCPUs (Intel Xeon).", "convergence of saddles, with the descents to their ends, by B3LYP-D4 in C-PCM water, in PySCF, 13 runs (36 atoms): 509 to 1,898 s each on 16 vCPUs (AMD EPYC, Intel Xeon).", "relaxation of the lowest candidates by B3LYP-D4 in C-PCM water, in PySCF, 6 runs (36 atoms): 381 to 842 s each on 16 vCPUs (AMD EPYC, Intel Xeon).", "vibrations by B3LYP-D4 in C-PCM water, in PySCF, 9 runs (36 atoms): 1,247 to 2,334 s each on 32 vCPUs (AMD EPYC, Intel Xeon).", "def2-TZVPD single points in PySCF, in four functionals in SMD water, and in ωB97M-V also in C-PCM and a vacuum, 15 runs (36 atoms): 797 to 1,193 s each on 8 vCPUs (AMD EPYC, Intel Xeon).", "search by a learned potential (OrbMol-v2) plus a model of solvation, 4 runs (15 to 21 atoms): 163 to 392 s each on 16 vCPUs (AMD EPYC, Intel Xeon).", "relaxation of the lowest candidates by B3LYP-D4 in C-PCM water, in PySCF (21 atoms): 268 s on 8 vCPUs (AMD EPYC).", "vibrations by B3LYP-D4 in C-PCM water, in PySCF, 2 runs (16 to 21 atoms): 175 to 590 s each on 16 vCPUs (AMD EPYC).", "relaxation of the lowest candidates by B3LYP-D4 in C-PCM water, in PySCF, 8 runs (2 to 16 atoms): 12 to 262 s each on 4 vCPUs (AMD EPYC, Intel Xeon).", "vibrations by B3LYP-D4 in C-PCM water, in PySCF, 3 runs (2 to 15 atoms): 7 to 311 s each on 4 vCPUs (AMD EPYC).", "search by a learned potential (OrbMol-v2) plus a model of solvation, 2 runs (2 to 7 atoms): 11 to 22 s each on 4 vCPUs (AMD EPYC).", "def2-TZVPD single points in PySCF, in four functionals in SMD water, and in ωB97M-V also in C-PCM and a vacuum, 5 runs (2 to 21 atoms): 11 to 274 s each on 4 vCPUs (AMD EPYC)."]}